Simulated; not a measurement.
{"formula": "Ba2PdAu3Ga4", "space_group": "P-4m2", "property": "relaxed structure and formation energy", "method": {"name": "r²SCAN", "program": "our DFT code", "known_error": "On alloys and other crystals with few anions or none in our tests, it missed measured formation enthalpies by 0.05 eV per atom and volumes by 1.5% on average. Its competing phases and elements may have used any of our builds. Put on one zero, their energies agreed within 0.13 meV per atom in nine of ten, but about one magnetic run in fifty ended in another state."}, "notes": ["A learned potential took the relaxation's first steps, and DFT finished it. No distortion of lower symmetry was looked for, except any that an order of spins or orbitals brings, so the crystal may be unstable against one.", "The values with spin–orbit coupling rest on a further run, with no atom moved. All the others leave it out. In our tests on six compounds, our DFT code and VASP differed by 0.01 eV per atom on average in the coupling's effect on the formation energy.", "The hull is built from a list of measured and predicted phases of these elements, in the same method. Most of those were relaxed by a learned potential and then loosely by DFT, which in a few left the potential's cell as it was.", "In our tests the cohesive energies of 22 transition metals missed by 0.4 eV per atom on average, and a compound carries its elements' errors in proportion.", "The states at the Fermi level are averaged over about 0.1 eV.", "A label such as Au1 counts that element's sites, in the structure's order.", "The formation energy is relative to bcc Ba, fcc Pd (ferromagnetic in r²SCAN, unlike the real metal; the moments lower that metal by about 10 meV per Pd atom), fcc Au and α-Ga.", "Our list of phases has no other structure of this formula, so none was compared."], "values": {"formation_energy_eV_per_atom": -0.652, "energy_above_hull_meV_per_atom": 21, "cohesive_energy_eV_per_atom": 3.63, "band_gap_eV": 0.0, "states_at_fermi_level_per_eV_per_atom": 0.54, "unenhanced_sommerfeld_coefficient_mJ_per_K2_per_mol_of_atoms": 1.27, "density_g_per_cm3": 9.27, "volume_Å3_per_atom": 22.41, "magnetic_order": "none", "formation_energy_with_spin_orbit_eV_per_atom": -0.666, "band_gap_with_spin_orbit_eV": 0.0, "states_at_fermi_level_with_spin_orbit_per_eV_per_atom": 0.53, "dimensions_of_bonding": 3, "is_polar": false, "nearest_neighbours_Å": {"Au–Ga": 2.6, "Pd–Ga": 2.6, "Ba–Pd": 3.48}, "neighbours": {"Ba": "2 Pd at 3.48 Å, 6 Au (2 at 3.48 and 4 at 3.52 Å) and 9 Ga (4 at 3.51, 4 at 3.56 and 1 at 3.79 Å)", "Pd": "4 Ga at 2.60 Å, 4 Au at 3.27 Å and 4 Ba at 3.48 Å", "Au1": "4 Ga at 2.60 Å, 4 Pd at 3.27 Å and 4 Ba at 3.48 Å", "Au2": "5 Ga (4 at 2.67 and 1 at 2.71 Å) and 4 Ba at 3.52 Å", "Ga1 and Ga2": "4 Au at 2.67 Å, 4 Ga at 3.27 Å and 4 Ba at 3.51 Å", "Ga3": "2 Pd at 2.60 Å, 3 Au (2 at 2.60 and 1 at 2.71 Å) and 5 Ba (4 at 3.56 and 1 at 3.79 Å)"}, "lowest_mixture_of_other_formulas": [{"formula": "BaAuGa3", "space_group": "Cmcm", "share_of_atoms": 0.5, "formation_energy_eV_per_atom": -0.594, "structure_is_by_analogy": true}, {"formula": "BaAu2", "space_group": "P6/mmm", "share_of_atoms": 0.3, "formation_energy_eV_per_atom": -0.816, "structure_is_from": "the Materials Project"}, {"formula": "PdGa", "space_group": "P2_13", "share_of_atoms": 0.2, "formation_energy_eV_per_atom": -0.656, "structure_is_from": "the Materials Project"}], "energy_above_that_mixture_meV_per_atom": 21}, "structure": {"cell": {"a": 4.624, "c": 10.48}, "sites": [["Ba", "2g", 0, 0.5, 0.2486], ["Pd", "1a", 0, 0, 0], ["Au", "1b", 0.5, 0.5, 0], ["Au", "2g", 0, 0.5, 0.628], ["Ga", "1c", 0.5, 0.5, 0.5], ["Ga", "1d", 0, 0, 0.5], ["Ga", "2g", 0, 0.5, 0.8865]], "relaxed_in": "r²SCAN", "before_relaxation": {"source": "a calculated one from the Alexandria database", "space_group": "P-4m2", "cell": {"a": 4.675, "c": 10.591}, "sites": [["Ba", "2g", 0, 0.5, 0.2492], ["Pd", "1a", 0, 0, 0], ["Au", "1b", 0.5, 0.5, 0], ["Au", "2g", 0, 0.5, 0.6305], ["Ga", "1c", 0.5, 0.5, 0.5], ["Ga", "1d", 0, 0, 0.5], ["Ga", "2g", 0, 0.5, 0.8865]]}}, "notes_on_the_results": {"notes": ["No lower state came from starting with parallel or opposed spins."]}, "run_times": {"relaxation_and_ground_state": ["The learned potential PET-MAD, first guess at the structure, which DFT may not use (10 atoms): 25 s on 4 vCPUs (Intel Xeon).", "Our DFT code, r²SCAN single point, 11 runs: from 15 s (10 atoms, 75 k-points, spin-polarised) to 69 s (20 atoms, 72 k-points, spin-polarised, light settings) on 4 vCPUs, summing to 5.8 min.", "Our DFT code, r²SCAN single point (20 atoms, 72 k-points, spin-polarised, light settings): 23 s on 16 vCPUs (AMD EPYC).", "Our DFT code, r²SCAN relaxation, 2 runs (10 atoms): 9 s (192 k-points, 4 steps) and 19 s (384 k-points, 5 steps) on 16 vCPUs.", "Our DFT code, r²SCAN single point with band energies (10 atoms, 196 k-points, bands at 121 k-points): 16 s on 16 vCPUs (AMD EPYC).", "Our DFT code, r²SCAN single point with density of states (10 atoms, 147 k-points, 1,176-point k-mesh for the density of states): 16 s on 16 vCPUs (AMD EPYC).", "Our DFT code, r²SCAN+SOC single point with density of states (10 atoms, 147 k-points, 1,176-point k-mesh for the density of states): 43 s on 16 vCPUs (AMD EPYC).", "Together these used 59 vCPU-minutes."]}}